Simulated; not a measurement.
{"material": "Pm-3m SrTiO₃(110) on Immm CsS(011)", "family": "junctions of semiconductors and insulators", "design": {"substrate": "CsS", "film": "SrTiO3", "fit": 1}, "method": "One abrupt interface between two stoichiometric slabs in vacuum, at 0 K, with the film strained to the substrate. Indices are on the axes of each space group's standard setting. Each crystal was relaxed beforehand in r²SCAN+rVV10 in VASP. The learned potential PET-MAD ranked its faces and endings, and with D3 chose the arrangement, and but for magnetic metals and some other magnets set the film's thinning and inner displacements and each slab's far face, which DFT holds as they are. r²SCAN+rVV10 in our DFT code (PAW, 480 eV, dipole correction) relaxed up to 6 Å on each side of the interface, and the same atoms of each slab alone, for up to three pairs of endings. The values are those of the pair with the highest work of separation less the cost of its two cuts, which is the potential's less what the bare slabs gain in DFT. Band edges are those of the unstrained bulk crystals in HSE06, plus any spin–orbit shift from r²SCAN in VASP, lined up by the atoms' potentials in each slab's middle, and followed to the interface along any field there.", "check_against_measurements": {"summary": "The valence offsets were compared with published measurements on 103 pairs, whatever face was measured, and the conduction offsets on 40, many of them derived from measured gaps. They were 0.91 and 0.93 eV off (root mean square). Half of the valence offsets were within 0.38 eV, but 19 missed by over 1 eV, and the worst by 3.9 eV. Sorted afterwards, those with a face that is said to be made neutral by a partly filled plane, or with a warning of a field, did no better than predicting no change, and those with a gap of over 6 eV were about 1.2 eV off. The work and the dipole are unchecked. About a fifth of the library was added after this comparison: most of its magnets, ordered alloys and semimetals, every crystal of over 24 atoms, and those with Pr, Nd or a noble gas.", "properties": {"valence offset": {"bar": "missed, with a mean error in a change of 0.92 eV, against a bar of 0.35 and 1.76 for predicting no change", "least_change_taken_as_resolved": "0.95 eV"}, "conduction offset": {"bar": "missed, with a mean error in a change of 0.70 eV, against a bar of 0.35 and 1.42 for predicting no change", "least_change_taken_as_resolved": "0.95 eV"}}}, "known_limit": "Our DFT code often warns that a k-mesh, which is shifted off Γ, lacks the crystal's symmetry. For 107 bulk crystals with that warning, the HSE06 gaps were within 0.1 eV of VASP's. Its effect on the slabs is untested.", "warnings": ["Nothing tests how far the two crystals would react in time, or whether this interface could be grown. Other faces, endings or oxygen contents can give very different values."], "caution": "Some of these results are doubtful; see the notes after them.", "substrate": {"formula": "CsS", "space_group": "Immm", "lattice_lengths_A": [5.132, 7.331, 8.886], "face": "(011)", "cells_in_the_ending": 1, "outer_planes_before_relaxing": "Cs, S at 0.5 Å, S at 2.1 Å, Cs at 2.7 Å", "on_the_relaxed_bare_face": "each element's outermost atom lies at a depth of 0.0 Å for Cs and 0.5 Å for S", "hse06_gap_eV": 2.7, "r2scan_rvv10_gap_without_spin_orbit_coupling_eV": 1.91, "spin_orbit_coupling_included": true, "bare_ionisation_energy_eV": 3.36, "bare_electron_affinity_eV": 0.66}, "film": {"formula": "SrTiO3", "space_group": "Pm-3m", "lattice_lengths_A": [3.902, 3.902, 3.902], "face": "(110)", "cells_in_the_ending": 1, "outer_planes_before_relaxing": "O, SrTiO at 1.4 Å, O₂ at 2.8 Å (the cut goes through a plane of O₂, and leaves it partly filled, with O)", "on_the_relaxed_bare_face": "each element's outermost atom lies at a depth of 0.0 Å for O, 1.0 Å for Ti and 1.1 Å for Sr", "note": "The lattice lengths are the unstrained crystal's, and the bare levels the strained film's.", "hse06_gap_eV": 3.34, "r2scan_rvv10_gap_without_spin_orbit_coupling_eV": 2.27, "spin_orbit_coupling_included": true, "bare_ionisation_energy_eV": 7.04, "bare_electron_affinity_eV": 3.71}, "fit": "4 cells of SrTiO₃(110) on 3 of CsS(011), with [1-1-2] along [31-1], in 88.7 Å² and 188 atoms; the film is strained by +4.4% and −1.4% in the plane and −0.7% along its normal", "values": {"valence_offset_eV": -2.07, "conduction_offset_eV": -1.43, "work_of_separation_J_per_m2": 0.47, "shortest_distance_across_A": 2.8, "interface_dipole_eV": 1.62, "alignment": "staggered (type II), with the lower conduction edge in SrTiO₃ and the higher valence edge in CsS"}, "standard_errors": {}, "definitions": {"valence_offset_eV": "The film's valence edge less the substrate's.", "conduction_offset_eV": "The film's conduction edge less the substrate's.", "work_of_separation_J_per_m2": "The energy to part the interface into two relaxed slabs, with the film still strained.", "shortest_distance_across_A": "The shortest distance between an atom of the substrate and one of the film.", "interface_dipole_eV": "How far joining raises the film's levels against the substrate's, from where a common vacuum level puts them."}, "search": ["the learned potential PET-MAD, with D3's dispersion, relaxed 32 placings, and has a work of separation of 0.50 J/m² for this one", "CsS ends, before relaxing and in one cell of its face, in Cs, S at 0.5 Å, S at 2.1 Å, Cs at 2.7 Å", "SrTiO₃ ends, before relaxing and in one cell of its face, in O, SrTiO at 1.4 Å, O₂ at 2.8 Å (the cut goes through a plane of O₂, and leaves it partly filled, with O)"], "other_endings": [], "bonding": "shortest distance across 2.80 Å (O–Cs, the film's atom first); contacts within 1.17 times their covalent radii and 0.7 Å of both atoms' shortest: O–Cs 7.9 per nm² at 2.80–3.45 Å, Sr–S 2.3 per nm² at 3.26–3.29 Å, Ti–Cs 2.3 per nm² at 3.59–3.61 Å", "structure": {"cell_A": [[-7.698, -5.76, 0.0], [7.698, -5.76, 0.0], [0.0, 0.0, 53.76]], "symbols": "Cs S S Cs Cs S S Cs Cs S S Cs Cs S S Cs Cs S S Cs Cs S S Cs Cs S S Cs Cs S S Cs Cs S S Cs Cs S S Cs Cs S S Cs Cs S S Cs O Sr Ti O O O Sr Ti O O O Sr Ti O O O Sr Ti O O O Sr Ti O O O Sr Ti O O O Sr Ti O O O Sr Ti O O O Sr Ti O O O Sr Ti O O O Sr Ti O O O Sr Ti O O O Sr Ti O O O Sr Ti O O O Sr Ti O O O Sr Ti O O O Sr Ti O O O Sr Ti O O O Sr Ti O O O Sr Ti O O O Sr Ti O O O Sr Ti O O O Sr Ti O O O Sr Ti O O O Sr Ti O O O Sr Ti O O O Sr Ti O O O Sr Ti O O", "substrate_atoms": 48, "positions_from_the_learned_potential_A": [[-2.57, -3.21, 6.93], [-0.01, -5.46, 7.43], [-0.01, -4.13, 9.08], [-0.01, -0.65, 9.58], [0.0, -4.29, 12.58], [0.0, -0.81, 13.1], [-2.57, -5.23, 14.72], [5.13, -7.52, 15.24], [-2.57, -5.38, 18.23], [5.13, -7.67, 18.75], [5.13, -6.33, 20.38], [0.0, -2.85, 20.9], [5.15, -6.58, 24.04], [0.06, -3.03, 24.23], [0.18, -2.03, 26.09], [-2.57, -4.14, 25.97], [2.56, -3.21, 6.93], [5.12, -5.46, 7.43], [5.12, -4.13, 9.08], [-2.57, -6.41, 9.58], [5.13, -4.29, 12.58], [-2.57, -6.57, 13.1], [2.57, -5.23, 14.72], [-5.13, -7.52, 15.24], [2.57, -5.38, 18.23], [-5.13, -7.67, 18.75], [-5.13, -6.33, 20.38], [-2.57, -8.61, 20.9], [-5.12, -6.54, 23.99], [-2.54, -8.71, 24.27], [-2.53, -7.66, 26.14], [2.73, -4.32, 26.07], [-0.0, -8.97, 6.93], [-5.14, -5.46, 7.43], [-5.14, -4.13, 9.08], [2.56, -6.41, 9.58], [-5.13, -4.29, 12.58], [2.57, -6.57, 13.1], [0.0, -10.99, 14.72], [0.0, -7.52, 15.24], [-0.0, -11.14, 18.23], [-0.0, -7.67, 18.75], [0.0, -6.33, 20.38], [2.57, -8.61, 20.9], [0.01, -6.53, 23.96], [2.52, -8.78, 24.24], [2.39, -7.76, 26.09], [-0.11, -10.1, 26.08], [-6.31, -5.86, 46.83], [-0.54, -7.11, 45.73], [1.39, -10.2, 45.84], [-0.54, -9.67, 45.96], [1.38, -8.18, 44.46], [-6.31, -5.33, 44.27], [-0.54, -9.88, 42.99], [1.38, -7.01, 43.01], [-0.54, -6.87, 43.01], [-6.31, -5.47, 41.64], [1.38, -8.35, 41.64], [-0.54, -6.91, 40.27], [1.38, -9.79, 40.27], [-0.54, -9.79, 40.27], [1.38, -8.35, 38.9], [-6.31, -5.47, 38.9], [-0.54, -9.79, 37.53], [1.38, -6.91, 37.53], [-0.54, -6.91, 37.53], [-6.31, -5.47, 36.16], [1.38, -8.35, 36.16], [-0.54, -6.91, 34.78], [1.38, -9.79, 34.78], [-0.54, -9.79, 34.78], [1.38, -8.35, 33.33], [-6.32, -5.45, 33.47], [-0.56, -9.85, 32.1], [1.38, -6.97, 32.01], [-0.54, -6.81, 32.04], [-6.34, -5.21, 30.84], [1.37, -8.04, 30.49], [-0.56, -7.01, 29.16], [1.42, -10.0, 29.34], [-0.53, -9.56, 29.12], [-6.26, -5.6, 28.22], [5.23, -5.86, 46.83], [-4.39, -7.11, 45.73], [5.23, -4.44, 45.84], [3.31, -3.91, 45.96], [-2.46, -8.18, 44.46], [5.23, -5.33, 44.27], [3.31, -4.12, 42.99], [-2.47, -7.01, 43.01], [-4.39, -6.87, 43.01], [5.23, -5.47, 41.64], [-2.46, -8.35, 41.64], [-4.39, -6.91, 40.27], [5.23, -4.03, 40.27], [3.31, -4.03, 40.27], [-2.46, -8.35, 38.9], [5.23, -5.47, 38.9], [3.31, -4.03, 37.53], [-2.46, -6.91, 37.53], [-4.39, -6.91, 37.53], [5.23, -5.47, 36.16], [-2.46, -8.35, 36.16], [-4.39, -6.91, 34.78], [5.23, -4.03, 34.78], [3.31, -4.03, 34.78], [-2.46, -8.36, 33.33], [5.23, -5.44, 33.43], [3.33, -4.08, 32.1], [-2.46, -6.97, 32.02], [-4.39, -6.81, 32.05], [5.23, -5.23, 30.74], [-2.47, -8.05, 30.5], [-4.37, -7.0, 29.16], [5.23, -4.25, 29.23], [3.29, -3.79, 29.12], [5.22, -5.58, 28.09], [-2.47, -5.86, 46.83], [3.31, -7.11, 45.73], [-2.46, -4.44, 45.84], [-4.39, -3.91, 45.96], [-2.46, -2.42, 44.46], [-2.46, -5.33, 44.27], [-4.39, -4.12, 42.99], [5.23, -7.01, 43.01], [3.31, -6.87, 43.01], [-2.46, -5.47, 41.64], [-2.46, -2.59, 41.64], [3.31, -6.91, 40.27], [-2.46, -4.03, 40.27], [-4.39, -4.03, 40.27], [-2.46, -2.59, 38.9], [-2.46, -5.47, 38.9], [-4.39, -4.03, 37.53], [5.23, -6.91, 37.53], [3.31, -6.91, 37.53], [-2.46, -5.47, 36.16], [-2.46, -2.59, 36.16], [3.31, -6.91, 34.78], [-2.46, -4.03, 34.78], [-4.39, -4.03, 34.78], [-2.46, -2.59, 33.32], [-2.46, -5.47, 33.51], [-4.42, -4.09, 32.15], [5.23, -6.97, 32.0], [3.31, -6.82, 32.03], [-2.47, -5.2, 30.95], [-2.47, -2.28, 30.47], [3.3, -6.98, 29.2], [-2.46, -4.23, 29.47], [-4.37, -3.79, 29.29], [-2.45, -5.59, 28.34], [1.38, -5.86, 46.83], [-0.54, -1.35, 45.73], [1.39, -4.44, 45.84], [-0.54, -3.91, 45.96], [1.38, -2.42, 44.46], [1.39, -5.33, 44.27], [-0.54, -4.12, 42.99], [1.38, -1.26, 43.01], [-0.54, -1.11, 43.01], [1.38, -5.47, 41.64], [1.38, -2.59, 41.64], [-0.54, -1.15, 40.27], [1.38, -4.03, 40.27], [-0.54, -4.03, 40.27], [1.38, -2.59, 38.9], [1.38, -5.47, 38.9], [-0.54, -4.03, 37.53], [1.38, -1.15, 37.53], [-0.54, -1.15, 37.53], [1.38, -5.47, 36.16], [1.38, -2.59, 36.16], [-0.54, -1.15, 34.78], [1.38, -4.03, 34.78], [-0.54, -4.03, 34.78], [1.38, -2.59, 33.32], [1.39, -5.46, 33.48], [-0.52, -4.1, 32.15], [1.39, -1.21, 32.01], [-0.54, -1.05, 32.02], [1.42, -5.21, 30.86], [1.41, -2.28, 30.48], [-0.53, -1.22, 29.2], [1.35, -4.24, 29.36], [-0.55, -3.79, 29.32], [1.32, -5.6, 28.25]], "relaxed_positions_A": [[-2.57, -3.21, 6.93], [-0.01, -5.46, 7.43], [-0.01, -4.13, 9.08], [-0.01, -0.65, 9.58], [0.0, -4.29, 12.58], [0.0, -0.81, 13.1], [-2.57, -5.23, 14.72], [5.13, -7.52, 15.24], [-2.57, -5.38, 18.23], [5.13, -7.67, 18.75], [5.13, -6.33, 20.38], [0.0, -2.85, 20.9], [5.15, -6.57, 24.0], [0.08, -3.01, 24.25], [0.21, -2.04, 26.12], [-2.57, -4.17, 25.94], [2.56, -3.21, 6.93], [5.12, -5.46, 7.43], [5.12, -4.13, 9.08], [-2.57, -6.41, 9.58], [5.13, -4.29, 12.58], [-2.57, -6.57, 13.1], [2.57, -5.23, 14.72], [-5.13, -7.52, 15.24], [2.57, -5.38, 18.23], [-5.13, -7.67, 18.75], [-5.13, -6.33, 20.38], [-2.57, -8.61, 20.9], [-5.12, -6.52, 23.96], [-2.54, -8.66, 24.29], [-2.52, -7.66, 26.17], [2.75, -4.36, 26.04], [-0.0, -8.97, 6.93], [-5.14, -5.46, 7.43], [-5.14, -4.13, 9.08], [2.56, -6.41, 9.58], [-5.13, -4.29, 12.58], [2.57, -6.57, 13.1], [0.0, -10.99, 14.72], [0.0, -7.52, 15.24], [0.0, -11.14, 18.23], [0.0, -7.67, 18.75], [0.0, -6.33, 20.38], [2.57, -8.61, 20.9], [0.02, -6.51, 23.95], [2.5, -8.76, 24.27], [2.36, -7.78, 26.13], [-0.13, -10.14, 26.05], [-6.31, -5.85, 46.8], [-0.54, -7.1, 45.7], [1.39, -10.18, 45.81], [-0.54, -9.65, 45.93], [1.38, -8.17, 44.44], [-6.31, -5.31, 44.24], [-0.54, -9.87, 42.96], [1.38, -7.0, 42.98], [-0.54, -6.85, 42.99], [-6.31, -5.45, 41.61], [1.38, -8.33, 41.61], [-0.54, -6.89, 40.24], [1.38, -9.77, 40.24], [-0.54, -9.77, 40.24], [1.38, -8.33, 38.87], [-6.31, -5.45, 38.87], [-0.54, -9.77, 37.5], [1.38, -6.89, 37.5], [-0.54, -6.89, 37.5], [-6.31, -5.45, 36.13], [1.38, -8.33, 36.13], [-0.54, -6.89, 34.76], [1.38, -9.77, 34.76], [-0.54, -9.77, 34.76], [1.38, -8.34, 33.31], [-6.32, -5.43, 33.44], [-0.56, -9.82, 32.06], [1.38, -6.95, 31.98], [-0.54, -6.79, 32.03], [-6.34, -5.2, 30.82], [1.36, -8.04, 30.47], [-0.55, -7.02, 29.08], [1.42, -10.0, 29.31], [-0.53, -9.57, 29.1], [-6.25, -5.61, 28.21], [5.23, -5.85, 46.8], [-4.39, -7.1, 45.7], [5.23, -4.42, 45.81], [3.31, -3.89, 45.93], [-2.46, -8.17, 44.44], [5.23, -5.31, 44.24], [3.31, -4.11, 42.96], [-2.47, -7.0, 42.98], [-4.39, -6.85, 42.99], [5.23, -5.45, 41.61], [-2.46, -8.33, 41.61], [-4.39, -6.89, 40.24], [5.23, -4.01, 40.24], [3.31, -4.01, 40.24], [-2.46, -8.33, 38.87], [5.23, -5.45, 38.87], [3.31, -4.01, 37.5], [-2.46, -6.89, 37.5], [-4.39, -6.89, 37.5], [5.23, -5.45, 36.13], [-2.46, -8.33, 36.13], [-4.39, -6.89, 34.76], [5.23, -4.01, 34.76], [3.31, -4.01, 34.76], [-2.46, -8.34, 33.32], [5.23, -5.42, 33.41], [3.33, -4.06, 32.06], [-2.46, -6.96, 31.99], [-4.39, -6.8, 32.03], [5.23, -5.22, 30.73], [-2.46, -8.04, 30.48], [-4.37, -7.01, 29.1], [5.23, -4.25, 29.2], [3.29, -3.8, 29.11], [5.22, -5.61, 28.09], [-2.46, -5.85, 46.8], [3.31, -7.1, 45.7], [-2.46, -4.42, 45.81], [-4.39, -3.89, 45.93], [-2.46, -2.41, 44.44], [-2.46, -5.31, 44.24], [-4.39, -4.11, 42.96], [5.23, -7.0, 42.98], [3.31, -6.85, 42.99], [-2.46, -5.45, 41.61], [-2.46, -2.57, 41.61], [3.31, -6.89, 40.24], [-2.46, -4.01, 40.24], [-4.39, -4.01, 40.24], [-2.46, -2.57, 38.87], [-2.46, -5.45, 38.87], [-4.39, -4.01, 37.5], [5.23, -6.89, 37.5], [3.31, -6.89, 37.5], [-2.46, -5.45, 36.13], [-2.46, -2.57, 36.13], [3.31, -6.89, 34.76], [-2.46, -4.01, 34.76], [-4.39, -4.01, 34.76], [-2.46, -2.57, 33.3], [-2.46, -5.44, 33.48], [-4.42, -4.07, 32.11], [5.23, -6.95, 31.98], [3.31, -6.81, 32.01], [-2.47, -5.18, 30.94], [-2.47, -2.27, 30.45], [3.29, -6.97, 29.18], [-2.46, -4.23, 29.45], [-4.37, -3.79, 29.28], [-2.46, -5.6, 28.34], [1.38, -5.85, 46.8], [-0.54, -1.34, 45.7], [1.39, -4.42, 45.81], [-0.54, -3.89, 45.93], [1.38, -2.41, 44.44], [1.39, -5.31, 44.24], [-0.54, -4.11, 42.96], [1.38, -1.24, 42.98], [-0.54, -1.09, 42.99], [1.38, -5.45, 41.61], [1.38, -2.57, 41.61], [-0.54, -1.13, 40.24], [1.38, -4.01, 40.24], [-0.54, -4.01, 40.24], [1.38, -2.57, 38.87], [1.38, -5.45, 38.87], [-0.54, -4.01, 37.5], [1.38, -1.13, 37.5], [-0.54, -1.13, 37.5], [1.38, -5.45, 36.13], [1.38, -2.57, 36.13], [-0.54, -1.13, 34.76], [1.38, -4.01, 34.76], [-0.54, -4.01, 34.76], [1.38, -2.57, 33.31], [1.39, -5.43, 33.45], [-0.52, -4.07, 32.12], [1.39, -1.19, 31.98], [-0.54, -1.05, 32.0], [1.42, -5.2, 30.85], [1.41, -2.27, 30.46], [-0.53, -1.21, 29.19], [1.35, -4.23, 29.34], [-0.55, -3.79, 29.32], [1.32, -5.61, 28.24]], "largest_force_eV_per_A": 0.016}, "notes_on_the_results": {"warnings": ["SrTiO₃'s bare levels, and so the dipole, are those of its partly filled plane, and may be far from a real surface's. So may the line-up, where the crystals hardly bond.", "The calculated cell of CsS differs in shape from its measured one by over 5%, so the fit and the strains may not be the real crystal's."]}, "run_times": ["structure search with the learned potential PET-MAD and D3 (188 atoms): 444 s on 16 vCPUs (AMD EPYC).", "r²SCAN+rVV10 potentials and edges of a bulk crystal in our DFT code, 2 runs (4 to 5 atoms): 4 to 5 s each on 16 vCPUs (AMD EPYC).", "HSE06 band edges of a bulk crystal in our DFT code, 2 runs (4 to 5 atoms): 5 to 7 s each on 16 vCPUs (AMD EPYC, Intel Xeon).", "r²SCAN+rVV10 relaxation of a slab in our DFT code, 3 runs (48 to 188 atoms): 48 to 826 s each on 16 vCPUs (AMD EPYC, Intel Xeon).", "r²SCAN+rVV10 single point of a slab in our DFT code, 3 runs (48 to 188 atoms): 16 to 244 s each on 16 vCPUs (AMD EPYC, Intel Xeon)."]}